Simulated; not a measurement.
{"formula": "WTe2", "space_group": "Pmn2_1", "property": "lattice thermal conductivity", "of": {"temperature_K": 300}, "method": {"name": "the phonons' Boltzmann equation with three-phonon, four-phonon and isotope scattering but none by electrons, and wave-like tunnelling between branches, on forces from r²SCAN+rVV10", "program": "The DFT code, phono3py 4.13 and FourPhonon 1.3, with our own scripts for the force constants", "known_error": "In our test on six metals, against the lattice's part in published calculations that have the electrons' scattering, three came within 15% and three were about 2 to 4 times too high, and four carbides and nitrides that we checked for their high values were 4 to 9 times too high."}, "notes": ["The conductivity is a mean over directions, for the perfect lattice as it is at 0 K, whether or not that survives to this temperature.", "The force constants were fitted to the forces in 118 randomly displaced supercells, without the long-range forces of Born charges, which need a gap.", "Across weak bonds the value is the least sure: in three layered crystals, other random supercells moved it by 11 to 24%, and the ratio of the best direction to the worst by up to 37%.", "The strongest bonds set the cubic forces' share, which says little of a loosely held atom.", "The carriers' medians are weighted by the heat that each mode carries, and that of the free path needn't be the product of the other two. These medians follow whichever modes still carry the heat, so more scattering can raise them.", "The carriers' speed along a direction is only its part that way, and the figures that name no direction are of the mean.", "Branches are counted from the lowest at each wavevector.", "The phonons' mesh has 765 wavevectors, and a listed mode's share of the heat is that of all its equivalent wavevectors together. The modes nearest Γ also stand for the longer waves that the mesh misses, so their shares, and those of the lowest frequencies, depend on the mesh.", "The grains' walls are taken to scatter every phonon.", "The heat capacity and the diffusivity too are the vibrations' alone.", "The supercells' electrons are smeared by 0.2 eV, which weakens any anomaly that comes from the Fermi surface.", "Wavevectors q are in the reciprocal axes of the conventional cell.", "The values leave out spin–orbit coupling."], "caution": "Some of these results are doubtful; see the notes after them.", "structure": {"cell": {"a": 3.5, "b": 6.278, "c": 14.379}, "sites": [["W", "2a", 0, 0.0565, 0], ["W", "2a", 0, 0.5882, 0.4852], ["Te", "2a", 0, 0.1921, 0.3914], ["Te", "2a", 0, 0.3144, 0.8481], ["Te", "2a", 0, 0.6603, 0.0938], ["Te", "2a", 0, 0.8453, 0.6372]], "relaxed_in": "r²SCAN+rVV10", "starting_structure": "a calculated one from the Materials Project"}, "values": {"conductivity_W_per_m_K": 9.3, "conductivity_by_axis_W_per_m_K": {"a": 12, "b": 15, "c": 1.2}, "isotopically_pure_conductivity_W_per_m_K": 9.5, "conductivity_in_100_nm_grains_W_per_m_K": 5.0, "lattice_thermal_diffusivity_mm2_per_s": 6.1, "isochoric_heat_capacity_MJ_per_m3_K": 1.51, "heat_carriers": {"median_free_path_nm": 69, "median_speed_km_per_s": 2.0, "median_lifetime_ps": 26, "percent_of_heat_capacity_that_carries_half_the_heat": 2.7}, "heat_carriers_along_the_best_direction": {"median_speed_km_per_s": 1.9, "median_lifetime_ps": 21, "percent_of_heat_capacity_that_carries_half_the_heat": 1.6}, "heat_carriers_along_the_worst_direction": {"median_speed_km_per_s": 1.1, "median_lifetime_ps": 140, "percent_of_heat_capacity_that_carries_half_the_heat": 0.08}, "frequency_below_which_heat_is_carried_cm-1": {"50%": 41, "90%": 90}, "percent_of_heat_by_frequency_cm-1": {"0 to 20": 14, "20 to 40": 35, "40 to 60": 20, "60 to 80": 18, "80 to 100": 6, "100 to 120": 2, "120 to 140": 3, "over 140": 3}, "percent_of_heat_by_branch": {"1": 17, "2": 15, "3": 12, "4": 11, "5": 16, "6": 11, "7 to 36": 18}, "modes_that_carry_the_most_heat": [{"branch": 5, "at": "q = (0, 1/9, 1/5)", "equivalent_wavevectors": 4, "frequency_cm-1": 25, "speed_km_per_s": 3.8, "lifetime_ps": 97, "percent_of_heat": 1.9}, {"branch": 3, "at": "q = (0, 1/9, 0)", "equivalent_wavevectors": 2, "frequency_cm-1": 25, "speed_km_per_s": 4.1, "lifetime_ps": 110, "percent_of_heat": 1.6}, {"branch": 5, "at": "q = (0, 1/9, 2/5)", "equivalent_wavevectors": 4, "frequency_cm-1": 26, "speed_km_per_s": 4.1, "lifetime_ps": 91, "percent_of_heat": 1.5}, {"branch": 5, "at": "q = (1/17, 1/9, 1/5)", "equivalent_wavevectors": 8, "frequency_cm-1": 33, "speed_km_per_s": 3.8, "lifetime_ps": 44, "percent_of_heat": 1.5}, {"branch": 4, "at": "q = (1/17, 0, 1/5)", "equivalent_wavevectors": 4, "frequency_cm-1": 22, "speed_km_per_s": 3.2, "lifetime_ps": 85, "percent_of_heat": 1.1}, {"branch": 2, "at": "q = (1/17, 0, 1/5)", "equivalent_wavevectors": 4, "frequency_cm-1": 14, "speed_km_per_s": 2.4, "lifetime_ps": 140, "percent_of_heat": 1.0}, {"branch": 5, "at": "q = (1/17, 1/9, 2/5)", "equivalent_wavevectors": 8, "frequency_cm-1": 34, "speed_km_per_s": 3.6, "lifetime_ps": 40, "percent_of_heat": 1.0}, {"branch": 6, "at": "q = (0, 1/9, 2/5)", "equivalent_wavevectors": 4, "frequency_cm-1": 26, "speed_km_per_s": 3.7, "lifetime_ps": 78, "percent_of_heat": 1.0}], "heat_capacity_weighted_anharmonic_linewidth_percent_of_frequency": 0.64, "cubic_forces_at_classical_thermal_displacements_percent_of_harmonic": 15, "four_phonon_percent_of_heat_carrying_phonons_scattering": 2, "tunnelling_percent_of_conductivity": 0}, "ground_state": {"method": "r²SCAN+rVV10", "program": "dft", "energy_above_hull_meV_per_atom": 0, "magnetic_order": "none"}, "notes_on_the_results": {"notes": ["In r²SCAN+rVV10 the crystal has no gap, or one of under 0.1 eV. Heat that electrons carry, which is most of a good metal's, is left out, and so is their scattering of phonons. In our test, InAs, InSb and black phosphorus, whose calculated gaps are under 0.1 eV, came within 13% of their measured conductivities. Cu, TiC and θ-TaN came within 15% of the lattice's part in published calculations that have that scattering, but W was 4 times as high. Al was about 2 to 3.5 times as high as published even without it.", "The conductivity would be 3% higher without four-phonon scattering, and 10% lower in the relaxation-time approximation.", "Our own correction for the longest sound waves, which phono3py's mesh samples poorly, gives 7% of the conductivity.", "In its harmonic spectrum, by frozen waves, a mode at Γ or on the zone's boundary is too soft, beside the calculation's noise, to be sure of its frequency or that it's real.", "The remaining notes are on the crystal's structure and ground state.", "The ground state's bands, in r²SCAN+rVV10, touch or overlap only slightly, and that functional can close a real gap."]}, "run_times": {"this_property": ["Drawing of randomly displaced supercells: 2 s on 4 vCPUs (AMD EPYC).", "r²SCAN+rVV10 single point, 122 runs: from 33 s (36 atoms, 28 k-points) to 11 min (60 atoms, 36 k-points) on 16 vCPUs, summing to 3.1 h.", "phono3py and FourPhonon, phonon Boltzmann transport with three-phonon scattering and randomly sampled four-phonon processes, after a fit of force constants to given forces (12 atoms, 765 three-phonon q-points): 5.0 min on 16 vCPUs (AMD EPYC).", "Together these used 51 vCPU-hours."]}}